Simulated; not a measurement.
{"step": "SiHI3* → SiHI2* + I*", "face": "HfSi(210)", "about": "Part of a network of reactions for the thermal atomic layer deposition of HfSi on itself. The slab was cut from the crystal at rev-vdW-DF2's lattice (a = 6.878, b = 3.778, c = 5.234 Å), and is 6.0 Å thick, with its lowest 42% of atoms held and Si outermost. In rev-vdW-DF2 it had the lowest surface energy of 39 endings of 9 low-index faces that aren't polar, each in its smallest cell, at chemical potentials midway between those of the film's equilibria with its two neighbouring solids. In rev-vdW-DF2's tests of this slab with Cl, CO and an adatom, a finer k-mesh than the energies' moved an energy of adsorption by up to 0.004 eV (0.2%), a wider cell (where the site was the same) by 0.009 eV (0.5%), and more held layers by 0.07 eV (4.1%), where the percentages are of those energies' mean size.", "method": "Plane-wave PAW DFT in our DFT code. rev-vdW-DF2 made the structures and vibrations, from starts that learned potentials proposed, and r²SCAN+rVV10, optB88-vdW and RPBE are single points on those structures. optB88-vdW is close kin to rev-vdW-DF2, so their agreement shows little, and RPBE has no dispersion, so it binds large fragments too weakly. A star marks what is adsorbed. Each fragment is alone in its cell on a clean face, where a film that grows is crowded and rough. Energies are electronic, with no zero-point energy unless they say so. The slab is Hf24Si24, with its lowest 20 atoms held, in a cell of 1.07 nm² by 22.5 Å, with a dipole correction. Its k-mesh is 2×2 shifted for structures and 3×3 for energies, which are extrapolated from a Gaussian smearing of 0.2 eV. Each energy had a search for lower electronic states. rev-vdW-DF2's also tested for a magnet, and the other methods have spin only where it found one. Wavenumbers are with the slab held still, so by the reduced mass the stretch of a bond to one of its atoms is too low, by up to about half where that atom is much the lighter. Reactants and products are each at their lowest found, and apart, from runs that aren't among those timed here. For a metal complex that any cycle doses, a whole silane, H2, O2, O3 and N2O, that is only among the forms in which it lands from the gas. Free molecules and solids were relaxed in rev-vdW-DF2 too, in cells and meshes of their own, and each method has one cutoff for them and the slab. Atoms count as bonded within 1.22 times the sum of their covalent radii plus 0.1 Å, and hollows of different stacking aren't told apart.", "search": "The learned potential PET-MAD began 18 scans and 40 guesses with the bonds half made, and refined the lowest, which it also tried at 24 other places. Another learned potential climbed from 32 copies of the lowest tops. DFT tried 2 of the lowest paths, and a lower one may exist. Moves between sites and conformers are taken to be faster than the step. One calculator jumped between all these structures, which is the likely cause of any warning on its trajectory's energy.", "known_errors": ["Against 15 barriers of small molecules on Ru, Rh, Ir and NiAl, derived from measurements (three are those of functionals that match molecular beams, one of them RPBE), the mean absolute error was 0.41 eV (46% of the mean size) in rev-vdW-DF2, 0.50 (55%) in r²SCAN+rVV10, 0.35 (39%) in optB88-vdW and 0.16 (18%) in RPBE. On average rev-vdW-DF2 put the 7 from the gas 0.56 eV (77%) too low, the 5 splittings on the surface 0.29 eV (31%) too low and the 3 recombinations 0.28 eV (22%) too high. In rev-vdW-DF2, 29 differences between them of over 0.2 eV (0.87 on average) were 58% off, and 86% had the right sign. So rev-vdW-DF2 missed our pass mark (0.2 eV and 25%, with differences under 50% off and 85% right in sign). RPBE met it. Trends between faces are barely tested. No measured case had a halogen, a precursor or a large ligand, or was on Mo or a silicide.", "A random 162 steps were searched again on PET-MAD alone, about three times as hard and from another seed. In rev-vdW-DF2 its top was over 0.1 eV lower (about 14% of a typical barrier) in 24, and that much higher in 11. Only 10 of the lower ones were converged saddles that lead to the products, and those were at most 0.5 eV lower.", "As a test of the program alone, VASP made r²SCAN+rVV10 single points on the same structures for 1099 steps of smaller fragments without spin. Its barriers differed from our DFT code's by a mean 0.004 eV (0.6% of their mean size), and by at most 0.03."], "outcome": "The top is a saddle that was converged on DFT's forces, with a negative curvature along its mode. DFT relaxations from its two sides gave the structures before and after it. Those could stop at 0.05 eV/Å, so either may be a shelf and no true minimum.", "top_above_the_reactants_eV": {"rev-vdW-DF2": 0.09, "r²SCAN+rVV10": 0.07, "optB88-vdW": 0.03, "RPBE": -0.04, "range": "0.13 eV, of values near zero (0.06 eV without RPBE)"}, "top_above_the_free_molecule_eV": {"rev-vdW-DF2": -2.43, "r²SCAN+rVV10": -2.43, "optB88-vdW": -2.52, "RPBE": -0.99, "range": "1.53 eV, 73% of their mean size (0.09 eV without RPBE)", "signs": "agree"}, "rates": {"about": "By transition-state theory, at kT/h over the highest in free energy of the top and the two sides, with no tunnelling, diffusion or count of equivalent paths. Where two fragments meet, a constant is per site, and is to be multiplied by both coverages. The adsorbate's atoms vibrate harmonically on a rigid slab, with imaginary modes and those under 50 cm⁻¹ raised to that, which understates the entropy of what is loosely bound.", "°C": [200, 300, 400], "forward": {"rev-vdW-DF2_zero_point_change_to_the_top_eV": -0.01, "rev-vdW-DF2_prefactor_over_the_top_at_300_°C_per_s": "3.3e+12", "log10_rate_constant_per_s": {"rev-vdW-DF2": [11.6, 11.8, 11.9], "r²SCAN+rVV10": [11.8, 11.9, 12.0], "optB88-vdW": [12.3, 12.4, 12.4], "RPBE": [13.0, 13.0, 12.9], "range": [1.4, 1.2, 1.0], "range_without_RPBE": [0.7, 0.6, 0.5]}}, "backward": {"rev-vdW-DF2_zero_point_change_to_the_top_eV": 0.01, "rev-vdW-DF2_prefactor_over_the_top_at_300_°C_per_s": "2.5e+12", "log10_rate_constant_per_s": {"rev-vdW-DF2": [1.8, 3.6, 4.9], "r²SCAN+rVV10": [2.1, 3.9, 5.2], "optB88-vdW": [1.8, 3.6, 5.0], "RPBE": [1.6, 3.5, 4.9], "range": [0.5, 0.4, 0.3], "range_without_RPBE": [0.3, 0.3, 0.3]}}, "from_the_gas": {"about": "Of an ideal gas that is trapped at every collision, and then either leaves or takes this step, on 15 sites a nm².", "collisions_per_site_and_s_at_10_Pa": [4000.0, 3600.0, 3300.0], "log10_chance_per_collision": {"rev-vdW-DF2": [0.0, 0.0, 0.0], "r²SCAN+rVV10": [0.0, 0.0, 0.0], "optB88-vdW": [0.0, 0.0, 0.0], "RPBE": [0.0, 0.0, 0.0], "range": [0.0, 0.0, 0.0], "range_without_RPBE": [0.0, 0.0, 0.0]}}}, "in_rev-vdW-DF2": {"apart": {"SiHI3*": "I to 1 Hf (×2); Si to 1 Si; I to 2 Hf", "I*": "I to 1 Hf", "SiHI2*": "I to 1 Hf (×2); Si to 1 Hf and 1 Si; H to 1 Hf"}, "along_the_path": {"before": {"eV_against_the_top_on_the_structures_mesh": -0.14, "parting_Si2–I5_Å": 2.7, "bonded": "I to 1 Hf (×3); Si to 1 Si"}, "top": {"eV_against_the_top_on_the_structures_mesh": 0.0, "parting_Si2–I5_Å": 3.42, "bonded": "I to 1 Hf (×3); Si to 1 Si"}, "after": {"eV_against_the_top_on_the_structures_mesh": -1.18, "parting_Si2–I5_Å": 4.56, "bonded": "I to 1 Hf (×3); Si to 2 Hf and 1 Si"}}, "at_the_top": {"bonds_to_the_slab_Å": {"I1–Hf(s)": [3.1], "Si2–Si(s)": [2.37], "I4–Hf(s)": [3.01], "I5–Hf(s)": [2.82]}, "own_bonds_Å": {"I1–Si2": 2.64, "Si2–H3": 1.5, "Si2–I4": 2.64}, "bader_charge_e": -0.95, "bader_charges_e": {"I1": -0.42, "Si2": 1.04, "H3": -0.6, "I4": -0.45, "I5": -0.53}, "work_function_eV": {"clean": 4.4, "with_it": 4.61}, "d_band_centre_of_the_bonded_atoms_when_clean_eV": 1.36, "largest_move_of_a_slab_atom_Å": 0.18, "wavenumbers_cm-1": "24i 24 28 35 51 54 75 84 117 151 239 253 512 635 2084", "structure_Å": "I1 0.00 0.00 2.52; Si2 -0.38 -2.60 2.26; H3 0.09 -3.06 3.61; I4 -2.84 -3.52 2.52; I5 2.88 -3.61 2.53; Hf(s) 0.22 1.27 -0.30; Si(s) -0.11 -3.36 0.02; Hf(s) -2.58 -4.47 -0.32; Hf(s) 2.68 -3.34 -0.27"}}, "notes": ["Past the top further bonds part, to give SiHI* + 2 I*, so the path doesn't end at the equation's products, and any backward rate follows only from detailed balance.", "In RPBE the top lies below the reactants or the products, so the barrier is only the rise to the higher of those."], "doubts": ["Some of these results are doubtful; see the notes after them."], "notes_on_the_results": {"doubts": ["On PET-MAD the molecule broke as it landed in 79 of 112 tries, so it probably also has a faster way to split than this one."]}, "run_times": ["a search for a fragment's poses with the learned potential PET-MAD (53 atoms): 722 s on 16 vCPUs (Intel Xeon).", "a search for a step's saddles with the learned potential PET-MAD (53 atoms): 346 s on 16 vCPUs (Intel Xeon).", "rev-vdW-DF2 search for a saddle and its ends in our DFT code, with the learned potential PET-MAD choosing the steps, 2 runs (53 atoms): 201 to 565 s each on 16 vCPUs (AMD EPYC, Intel Xeon).", "rev-vdW-DF2 relaxation of a slab in our DFT code (48 atoms): 69 s on 16 vCPUs (Intel Xeon).", "rev-vdW-DF2 single point on a slab in our DFT code, with a search for lower electronic states, 3 runs (48 to 53 atoms): 25 to 627 s each on 16 vCPUs (Intel Xeon).", "r²SCAN+rVV10 single point on a slab in our DFT code, with a search for lower electronic states, 2 runs (48 to 53 atoms): 90 to 162 s each on 16 vCPUs (AMD EPYC, Intel Xeon).", "optB88-vdW single point on a slab in our DFT code, with a search for lower electronic states, 2 runs (48 to 53 atoms): 50 s each on 16 vCPUs (AMD EPYC).", "RPBE single point on a slab in our DFT code, with a search for lower electronic states, 2 runs (48 to 53 atoms): 24 to 30 s each on 16 vCPUs (AMD EPYC).", "searches for saddles and their ends with a learned potential, and not DFT (53 atoms): 17 s on one shared H100.", "rev-vdW-DF2 force constants of an adsorbate by finite differences in our DFT code (53 atoms): 558 s on 16 vCPUs (Intel Xeon)."]}